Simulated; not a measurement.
{"reaction": "MoF5(NEtMe) → MoF5 + NEtMe", "what": "Loss of NEtMe from (ethylmethylamido)pentafluoromolybdenum as a radical, in the gas", "ligands": {"NEtMe": "ethylmethylamido"}, "about": "Each species is calculated as one uncharged molecule in vacuum, in its lowest form found, whatever its form in a real solid, liquid or vapour. Molecules are chosen to fill series, and some have never been made.", "series": ["Loss of X from MoF5X as a radical, in the gas", "Loss of NEtMe from Mo(NEtMe)Z5 as a radical, in the gas"], "method": {"program": "The DFT code, in Gaussian basis sets, with all electrons and scalar relativity (X2C).", "structures": "Shapes, conformers and spins were searched with the learned potential OrbMol-v2. The lowest few of each spin were then relaxed in PBE0-D3(BJ), which also gave the harmonic vibrations. That used x2c-TZVPPall on C and H, and the energies' basis on other atoms.", "energies": "Single points on those structures, each with a search for lower electronic states, in x2c-TZVPPall (quadruple zeta from K on) with added diffuse functions, and with no counterpoise correction. Open shells are unrestricted, and so is a singlet where that lowers it. Each species has the spin that is lowest in ωB97M-V, which is the main method. ωB97M(2) is a double hybrid. Its second-order term can fail badly for a partly filled d shell, above all in the first row.", "CCSD(T)": "On restricted Hartree–Fock orbitals, in x2c-TZVPPall, plus MP2's change on going to x2c-QZVPPall with added diffuse functions. Hf to Hg instead have cc-pwCVTZ-PP and cc-pwCVQZ-PP, with core potentials. The valence is correlated, with any shells just under it, and the rest is frozen. It isn't extrapolated to a complete basis.", "thermal_terms": "An ideal gas at 1 bar, of rigid rotors with PBE0-D3(BJ)'s unscaled harmonic vibrations. The entropy of modes under about 100 cm⁻¹ is damped by Grimme's formula. Only one conformer counts, so entropies and free energies of floppy molecules are rough. All the methods share these terms, and the spin–orbit shift.", "charges_and_bond_orders": "Intrinsic charges and spin populations come from the DFT code's own form of intrinsic atomic orbitals, and bond orders are Wiberg–Mayer indices in similar orbitals.", "spin_orbit_coupling": "Its shift is that of self-consistent two-component PBE0, in a triple-zeta basis with spin–orbit core potentials on heavy atoms. A light degenerate radical has its first-order lowering instead, and a free F, Cl or Br atom has its hydride's shift plus that lowering (an atom's from the DFT code's built-in PBE atom)."}, "check_against_measurements": "This reaction counts as unchecked, as the check had too few cases like it. On 30 measured transition metals' bond enthalpies (nearly all to F, Cl or methyl, and none of them to Zr or Hf), ωB97M-V is off by a mean of 18 kJ/mol (4.8%), and passes the marks that were set beforehand.", "check_of_the_search": "Of 139 random reactions that were searched again, with 2.5 times the effort and other random starts, 0 of 263 species and 2 of 32 saddles came out over 4 kJ/mol lower. The largest fall in a barrier was 41 kJ/mol (13%). The reaction enthalpies moved by a mean of 0.1 kJ/mol (0.04%). That leaves out 1 whose repeat hadn't ended.", "doubts": ["Some of these results are doubtful; see the notes after them."], "products_less_reactants": {"enthalpy_at_298_K_kJ_per_mol": {"ωB97M-V": 180.4, "PBE0-D3(BJ)": 191.7, "r²SCAN-D4": 222.3, "ωB97M(2)": 218.0, "CCSD(T)": 224.1}, "agreement": "The 5 values agree on its sign. They span 44 kJ/mol, or 24% of ωB97M-V's.", "its_parts_kJ_per_mol": {"ωB97M-V electronic energy": 194.4, "spin–orbit shift": -1.2, "PBE0-D3(BJ) zero-point energy": -14.8, "heating to 298 K": 2.0}, "PBE0-D3(BJ)_entropy_at_298_K_J_per_mol_K": 196, "ωB97M-V_Gibbs_energy_at_1_bar_kJ_per_mol": {"298 K": 122, "500 K": 81, "700 K": 41}, "D3(BJ)_dispersion's_part_of_PBE0's_value_kJ_per_mol": 19.1}, "the_broken_bond_in_PBE0-D3(BJ)": {"ligand": "NEtMe", "distances_Å": {"Mo–N": 1.909}, "bond_order": 1.14, "relaxed_force_constant_N_per_m": 386, "ligand's_intrinsic_charge_e": 0.07, "ligand's_Bader_charge_e": -0.08, "electronic_energy_to_part_the_unrelaxed_fragments_kJ_per_mol": 311, "their_relaxation_afterwards_kJ_per_mol": {"the rest": -95, "the ligand": -10}}, "ceilings_on_the_rate": {"method": "A rough ceiling, as no path was searched: the equilibrium constant, times the rate at which the two products would rejoin if every collision of hard spheres 5 Å across did so, and at most kT/h. A barrier to rejoining, a change of spin or the need to line up makes the real rate lower, perhaps by powers of ten. It's the forward rate alone, in the high-pressure limit, so a small molecule at a reactor's pressure can be far slower, and a surface far faster. The rates aren't checked against measurements, and an error of 10 kJ/mol changes one 8-fold at 300 °C. The methods share their entropies, whose error can be tenfold too, and isn't in the spread.", "200 °C": {"log10_of_the_rate_per_s": {"ωB97M-V": 0.2, "PBE0-D3(BJ)": -1.0, "r²SCAN-D4": -4.4, "ωB97M(2)": -3.9, "CCSD(T)": -4.6}, "spread_across_methods_in_powers_of_ten": 4.8, "in_ωB97M-V": {"set_by": "the products' parting", "ΔH_kJ_per_mol": 179, "log10_of_the_prefactor_of_exp(−ΔH/RT)_per_s": 19.9}}, "300 °C": {"log10_of_the_rate_per_s": {"ωB97M-V": 3.6, "PBE0-D3(BJ)": 2.6, "r²SCAN-D4": -0.2, "ωB97M(2)": 0.2, "CCSD(T)": -0.3}, "spread_across_methods_in_powers_of_ten": 4.0, "in_ωB97M-V": {"set_by": "the products' parting", "ΔH_kJ_per_mol": 178, "log10_of_the_prefactor_of_exp(−ΔH/RT)_per_s": 19.8}}, "400 °C": {"log10_of_the_rate_per_s": {"ωB97M-V": 6.1, "PBE0-D3(BJ)": 5.2, "r²SCAN-D4": 2.8, "ωB97M(2)": 3.1, "CCSD(T)": 2.7}, "spread_across_methods_in_powers_of_ten": 3.4, "in_ωB97M-V": {"set_by": "the products' parting", "ΔH_kJ_per_mol": 176, "log10_of_the_prefactor_of_exp(−ΔH/RT)_per_s": 19.7}}}, "species": [{"species": "MoF5(NEtMe)", "name": "(ethylmethylamido)pentafluoromolybdenum", "formula": "C3H8F5MoN", "spin": "singlet", "starts_relaxed": {"by the learned potential": 32, "by DFT, until clearly higher": 2}, "in_PBE0-D3(BJ)": {"bonds_to_the_centre": [{"ligand": "F", "count": 4, "distances_Å": {"Mo–F": 1.844}, "bond_order": 0.76, "relaxed_force_constant_N_per_m": 396, "ligand's_intrinsic_charge_e": -0.45}, {"ligand": "F", "count": 1, "distances_Å": {"Mo–F": 1.862}, "bond_order": 0.7, "relaxed_force_constant_N_per_m": 405, "ligand's_intrinsic_charge_e": -0.46}, {"ligand": "NEtMe", "count": 1, "distances_Å": {"Mo–N": 1.909}, "bond_order": 1.14, "relaxed_force_constant_N_per_m": 386, "ligand's_intrinsic_charge_e": 0.07}], "angles_degrees": {"F–Mo–F": [87, 88, 89, 90, 91, 92, 93, 178, 179], "F–Mo–N": [89, 91, 178]}, "centre's_charge_e": {"intrinsic": 2.17, "Bader": 3.1}, "dipole_moment_D": 6.27, "highest_filled_level_eV": -8.33, "orbital_gap_eV": 3.82, "zero_point_energy_kJ_per_mol": 321.5, "entropy_at_298_K_J_per_mol_K": 481, "strongest_harmonic_infrared_bands_[cm⁻¹,km/mol]": [[647, 136], [686, 299], [700, 526], [1020, 29], [1483, 23]], "atoms_Å": "Mo 0.000 0.000 0.000; F 0.841 -1.333 -0.958; F -1.657 -0.460 -0.671; F 1.656 0.401 0.705; F -0.301 -1.174 1.413; F -0.838 1.321 0.978; C 1.421 0.615 -3.503; C 1.500 1.343 -2.170; N 0.252 1.246 -1.424; C -0.759 2.194 -1.826; H 0.640 1.028 -4.143; H 2.373 0.717 -4.025; H 1.224 -0.445 -3.349; H 2.301 0.924 -1.561; H 1.717 2.405 -2.321; H -1.729 1.922 -1.418; H -0.488 3.190 -1.458; H -0.826 2.235 -2.916"}}, {"species": "MoF5", "name": "molybdenum pentafluoride", "formula": "F5Mo", "spin": "doublet", "⟨S²⟩_in_ωB97M-V": 0.752, "starts_relaxed": {"by the learned potential": 16, "by DFT, until clearly higher": 6}, "in_PBE0-D3(BJ)": {"bonds_to_the_centre": [{"ligand": "F", "count": 2, "distances_Å": {"Mo–F": 1.809}, "bond_order": 0.88, "relaxed_force_constant_N_per_m": 308, "ligand's_intrinsic_charge_e": -0.41}, {"ligand": "F", "count": 2, "distances_Å": {"Mo–F": 1.863}, "bond_order": 0.75, "relaxed_force_constant_N_per_m": 431, "ligand's_intrinsic_charge_e": -0.48}, {"ligand": "F", "count": 1, "distances_Å": {"Mo–F": 1.789}, "bond_order": 0.9, "relaxed_force_constant_N_per_m": 513, "ligand's_intrinsic_charge_e": -0.38}], "angles_degrees": {"F–Mo–F": [89, 90, 91, 111, 124, 178]}, "centre's_charge_e": {"intrinsic": 2.16, "Bader": 2.9}, "centre's_intrinsic_spin_population": 0.84, "dipole_moment_D": 0.72, "highest_filled_level_eV": -8.03, "orbital_gap_eV": 3.21, "zero_point_energy_kJ_per_mol": 29.0, "entropy_at_298_K_J_per_mol_K": 363, "strongest_harmonic_infrared_bands_[cm⁻¹,km/mol]": [[218, 48], [236, 8], [660, 242], [703, 349], [776, 226]], "atoms_Å": "Mo 0.000 0.000 0.000; F -1.335 -0.711 -0.993; F 1.244 -0.888 -1.066; F 0.786 1.570 -0.342; F -1.269 0.837 1.077; F 0.437 -1.081 1.383"}}, {"species": "NEtMe", "name": "ethylmethylaminyl radical", "formula": "C3H8N", "smiles": "CC[N]C", "spin": "doublet", "⟨S²⟩_in_ωB97M-V": 0.754}], "notes_on_the_results": {"doubts": ["ωB97M-V's reaction energy is 44 kJ/mol below CCSD(T)'s 238 (both electronic), so the main value is unsure."]}, "run_times": ["search over shapes, conformers and spins, with the learned potential OrbMol-v2, 3 runs (6 to 18 atoms): 18 to 169 s each on 4 vCPUs (AMD EPYC, Intel Xeon).", "PBE0-D3(BJ) relaxations and vibrations, in the DFT code (18 atoms): 510 s on 8 vCPUs (AMD EPYC).", "single points in four functionals, with PBE0's charges and bond orders, in the DFT code (18 atoms): 331 s on 8 vCPUs (AMD EPYC).", "PBE0-D3(BJ) relaxations and vibrations, in the DFT code, 2 runs (6 to 12 atoms): 32 to 1,062 s each on 4 vCPUs (AMD EPYC).", "single points in four functionals, with PBE0's charges and bond orders, in the DFT code, 2 runs (6 to 12 atoms): 47 to 83 s each on 4 vCPUs (AMD EPYC).", "PBE0 single points without and with spin–orbit coupling, in the DFT code (18 atoms): 33 s on 8 vCPUs (AMD EPYC).", "CCSD(T) in a triple-zeta basis, and MP2 in a quadruple-zeta one, in the DFT code (18 atoms): 845 s on 32 vCPUs (AMD EPYC).", "PBE0 single points without and with spin–orbit coupling, in the DFT code, 2 runs (6 to 12 atoms): 33 to 39 s each on 4 vCPUs (AMD EPYC).", "CCSD(T) in a triple-zeta basis, and MP2 in a quadruple-zeta one, in the DFT code, 2 runs (6 to 12 atoms): 94 to 428 s each on 8 vCPUs (AMD EPYC).", "PBE0-D3(BJ) single points of the two unrelaxed fragments, in the DFT code (6 atoms): 14 s on 4 vCPUs (AMD EPYC)."]}